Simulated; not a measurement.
{"formula": "PtSn", "space_group": "P6_3/mmc", "property": "vacancy", "of": {"defect": "Sn vacancy", "charge": 0}, "method": {"name": "r²SCAN supercell, relaxed in a fixed cell", "program": "dft", "known_error": "In 25 pure metals the vacancy's energy was 0.3 eV from the measured one on average and up to 1.1 eV off; no alloy or metallic compound was checked, and of magnetic compounds only two oxides, whose O vacancies were 0.3 and 0.9 eV too high."}, "notes": ["It is in a supercell of 48 atoms that repeats every 9.9 Å.", "In the compound the chemical potential of Sn is at most its element's, and wherever it is lower, the vacancy costs less by as much.", "The values leave out spin–orbit coupling."], "structure": {"cell": {"a": 4.138, "c": 5.475}, "sites": [["Pt", "2a", 0, 0, 0], ["Sn", "2c", "1/3", "2/3", 0.25]], "relaxed_in": "r²SCAN", "starting_structure": "a measured one from the Crystallography Open Database"}, "values": {"formation_energy_with_its_atom_put_in_its_element_eV": 2.41, "the_same_with_no_atom_moved_eV": 2.56, "element_as": "grey Sn (space group Fd-3m)", "change_of_net_moment_muB": 0.0}, "ground_state": {"method": "r²SCAN", "program": "dft", "energy_above_hull_meV_per_atom": 0, "magnetic_order": "none"}, "notes_on_the_results": {"notes": ["Relaxing moves the nearest atoms: 6 Pt by 0.03 Å outwards on average.", "A learned potential (PET-OMat) gave DFT its first guess, and found no other low minimum by pushing the atoms around this vacancy."]}, "run_times": {"this_property": ["The learned potential PET-OMat, relaxations of a supercell with a vacancy (47 atoms, 1 defect position): 19 s on 16 vCPUs (Intel Xeon).", "r²SCAN relaxation in a fixed cell, 2 runs (3×3×3 k-mesh): 3.4 min (48 atoms, 3 steps) and 3.5 min (47 atoms, 4 steps) on 16 vCPUs (AMD EPYC).", "r²SCAN single point, 5 runs: from 26 s (4 atoms, 2,100 k-points) to 4.2 min (47 atoms, 175 k-points) on 16 vCPUs, summing to 12 min.", "r²SCAN single point (4 atoms, 324 k-points): 5 s on 4 vCPUs (AMD EPYC).", "Together these used 5.2 vCPU-hours.", "Its runs, timed or not, include those on the perfect crystal, but not any shared ones behind its element's energy."]}}